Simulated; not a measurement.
{"material": "amorphous Al₀.₅Si₀.₅O₀.₇N₀.₇ on GaN", "family": "amorphous insulators on GaN and silicon carbide", "design": {"channel": "GaN", "host": "Al", "guest": "Si", "share": 0.5, "nitrogen": 0.5}, "what": "one periodic stack of amorphous Al₀.₅Si₀.₅O₀.₇N₀.₇ and GaN(0001), with two interfaces", "formula": "Al29Ga120H18N165O43Si29", "method": "Quenched from the melt with the learned potential PET-MAD, and partly relaxed in r²SCAN with the channel's inner planes held. The barriers use this stack's line-up, HSE06 edges for the channel, and dielectric-dependent PBE0 edges for the vibrating glass. The channel is two mirrored halves, whose backs are capped with hydrogen and face each other across a gap.", "check_against_measurements": {"summary": "Barriers for holes were compared with 18 photoemission values from three groups, mostly of simple oxides on GaN. A change of insulator within one group's values was 0.63 eV off, against 1.03 eV for predicting no change, but among the metal oxides alone it was hardly better than predicting no change. Barriers for electrons failed the same check (1.6 eV off, no better than no change), and oxynitrides, the interface's own dipole and the other properties are unchecked.", "properties": {"barrier for holes": {"bar": "missed, with an error in a change of 0.63 eV, where 0.5 was allowed and predicting no change gives 1.03", "least_change_taken_as_resolved": "0.65 eV"}}, "failed": {"barrier for electrons": "an error in a change of 1.63 eV, against a bar of 0.50 and 1.60 for predicting no change"}}, "known_limit": "Against 12 measured cases on GaN and SiC, ten of this method's conduction edges were within about 0.8 eV, as often high as low. MgO's was about 3 eV too low, and that of an oxide of Al and Ti 1.5 eV too high. So a change in the barrier for electrons between insulators was no better than predicting none.", "caveats": ["By our own rule, a cell is partly crystallised if its cations' strongest Bragg peak is over half a perfect crystal's. Glassy ones have 0.15 to 0.4 of it, and some lie between.", "The hybrid's gaps of these glasses can miss those of real films by about 2 eV either way. Silica's is 9.9 eV against a measured 8.9 (Afanas'ev and Stesmans, 2000), and MgO's barriers on GaN are 2.3 eV for holes and 0.1 for electrons, against a measured 1.2 and 2.8 (Supardan and colleagues, 2019)."], "against_photoemission": "This very pair wasn't compared. In the check's Al₂O₃ on GaN, the insulator's conduction edge over the channel's valence edge is 0.13 eV above the median of 3 series of measurements (whose values span 0.8 eV), and the barrier for holes is within 0.1 eV of the median of 2 series of measurements (whose values span 0.8 eV). In the check's Al₀.₆₄Ti₀.₃₆O₁.₆₈ on GaN, the insulator's conduction edge over the channel's valence edge is 1.55 eV above one group's measured value, and the barrier for holes is 0.66 eV above one group's measured value. In the check's SiO₂ on GaN, the barrier for holes is within 0.1 eV of the median of 2 series of measurements (whose values span 1.2 eV). In the check's Si₃N₄ on GaN, the barrier for holes is 0.53 eV above one group's measured value. Nitrogen moves the valence edge, and this design may miss by another amount.", "quench_ps": 13.8, "partly_crystallised": false, "strongest_bragg_peak_of_the_cations": 0.314, "barriers_ev": {"electrons": 2.783, "holes": -0.08}, "r2scan_gap_at_one_k_point_ev": 0.835, "largest_force_left_ev_angstrom": 0.108, "structure_from_learned_potential": {"lattice_angstrom": [[9.567, 5.524, 0.0], [-9.567, 5.524, 0.0], [0.0, 0.0, 47.404]], "sites_fractional": [["Ga", 0.997, 0.4987, 0.5913], ["Ga", 0.1704, 0.8308, 0.5909], ["Ga", 0.0059, 0.0012, 0.5898], ["Ga", 0.1625, 0.3322, 0.5928], ["Ga", 0.3337, 0.6569, 0.5963], ["Ga", 0.332, 0.159, 0.5926], ["Ga", 0.5014, 0.4889, 0.5944], ["Ga", 0.6683, 0.8331, 0.5856], ["Ga", 0.5033, 0.0005, 0.5917], ["Ga", 0.6731, 0.3316, 0.5924], ["Ga", 0.846, 0.6794, 0.5938], ["Ga", 0.8297, 0.1625, 0.5908], ["N", 0.1711, 0.6609, 0.5789], ["N", 0.3361, 0.9976, 0.5778], ["N", 0.1733, 0.1711, 0.5782], ["N", 0.338, 0.4953, 0.5796], ["N", 0.4971, 0.8273, 0.5801], ["N", 0.5024, 0.3265, 0.5793], ["N", 0.6692, 0.664, 0.5809], ["N", 0.8336, 0.9986, 0.5766], ["N", 0.667, 0.165, 0.5775], ["N", 0.8327, 0.5057, 0.5793], ["N", 0.0052, 0.8345, 0.5768], ["N", 0.9935, 0.3309, 0.5773], ["Ga", 0.1677, 0.6655, 0.5376], ["Ga", 0.3333, 0.0002, 0.5369], ["Ga", 0.1687, 0.1685, 0.5371], ["Ga", 0.3337, 0.4994, 0.5382], ["Ga", 0.4971, 0.8319, 0.5371], ["Ga", 0.4999, 0.332, 0.5377], ["Ga", 0.667, 0.6641, 0.5372], ["Ga", 0.8348, 0.0016, 0.5357], ["Ga", 0.6668, 0.1668, 0.5367], ["Ga", 0.8334, 0.5008, 0.5375], ["Ga", 0.0006, 0.833, 0.5364], ["Ga", 0.9994, 0.3333, 0.5368], ["N", 0.0, 0.5, 0.5236], ["N", 0.1667, 0.8333, 0.5236], ["N", 0.0, 0.0, 0.5236], ["N", 0.1667, 0.3333, 0.5236], ["N", 0.3333, 0.6667, 0.5236], ["N", 0.3333, 0.1667, 0.5236], ["N", 0.5, 0.5, 0.5236], ["N", 0.6667, 0.8333, 0.5236], ["N", 0.5, 0.0, 0.5236], ["N", 0.6667, 0.3333, 0.5236], ["N", 0.8333, 0.6667, 0.5236], ["N", 0.8333, 0.1667, 0.5236], ["Ga", 0.0, 0.5, 0.4823], ["Ga", 0.1667, 0.8333, 0.4823], ["Ga", 0.0, 0.0, 0.4823], ["Ga", 0.1667, 0.3333, 0.4823], ["Ga", 0.3333, 0.6667, 0.4823], ["Ga", 0.3333, 0.1667, 0.4823], ["Ga", 0.5, 0.5, 0.4823], ["Ga", 0.6667, 0.8333, 0.4823], ["Ga", 0.5, 0.0, 0.4823], ["Ga", 0.6667, 0.3333, 0.4823], ["Ga", 0.8333, 0.6667, 0.4823], ["Ga", 0.8333, 0.1667, 0.4823], ["N", 0.1667, 0.6667, 0.4688], ["N", 0.3333, 1.0, 0.4688], ["N", 0.1667, 0.1667, 0.4688], ["N", 0.3333, 0.5, 0.4688], ["N", 0.5, 0.8333, 0.4688], ["N", 0.5, 0.3333, 0.4688], ["N", 0.6667, 0.6667, 0.4688], ["N", 0.8333, 1.0, 0.4688], ["N", 0.6667, 0.1667, 0.4688], ["N", 0.8333, 0.5, 0.4688], ["N", 0.0, 0.8333, 0.4688], ["N", 1.0, 0.3333, 0.4688], ["Ga", 0.1667, 0.6667, 0.4275], ["Ga", 0.3333, 1.0, 0.4275], ["Ga", 0.1667, 0.1667, 0.4275], ["Ga", 0.3333, 0.5, 0.4275], ["Ga", 0.5, 0.8333, 0.4275], ["Ga", 0.5, 0.3333, 0.4275], ["Ga", 0.6667, 0.6667, 0.4275], ["Ga", 0.8333, 1.0, 0.4275], ["Ga", 0.6667, 0.1667, 0.4275], ["Ga", 0.8333, 0.5, 0.4275], ["Ga", 0.0, 0.8333, 0.4275], ["Ga", 1.0, 0.3333, 0.4275], ["N", 0.0, 0.5, 0.414], ["N", 0.1667, 0.8333, 0.414], ["N", 0.0, 0.0, 0.414], ["N", 0.1667, 0.3333, 0.414], ["N", 0.3333, 0.6667, 0.414], ["N", 0.3333, 0.1667, 0.414], ["N", 0.5, 0.5, 0.414], ["N", 0.6667, 0.8333, 0.414], ["N", 0.5, 0.0, 0.414], ["N", 0.6667, 0.3333, 0.414], ["N", 0.8333, 0.6667, 0.414], ["N", 0.8333, 0.1667, 0.414], ["Ga", 0.0, 0.5, 0.3727], ["Ga", 0.1667, 0.8333, 0.3727], ["Ga", 0.0, 0.0, 0.3727], ["Ga", 0.1667, 0.3333, 0.3727], ["Ga", 0.3333, 0.6667, 0.3727], ["Ga", 0.3333, 0.1667, 0.3727], ["Ga", 0.5, 0.5, 0.3727], ["Ga", 0.6667, 0.8333, 0.3727], ["Ga", 0.5, 0.0, 0.3727], ["Ga", 0.6667, 0.3333, 0.3727], ["Ga", 0.8333, 0.6667, 0.3727], ["Ga", 0.8333, 0.1667, 0.3727], ["N", 0.1667, 0.6667, 0.3592], ["N", 0.3333, 1.0, 0.3592], ["N", 0.1667, 0.1667, 0.3592], ["N", 0.3333, 0.5, 0.3592], ["N", 0.5, 0.8333, 0.3592], ["N", 0.5, 0.3333, 0.3592], ["N", 0.6667, 0.6667, 0.3592], ["N", 0.8333, 1.0, 0.3592], ["N", 0.6667, 0.1667, 0.3592], ["N", 0.8333, 0.5, 0.3592], ["N", 0.0, 0.8333, 0.3592], ["N", 1.0, 0.3333, 0.3592], ["H", 0.3333, 1.0, 0.3377], ["H", 0.1667, 0.1667, 0.3377], ["H", 0.3333, 0.5, 0.3377], ["H", 0.5, 0.8333, 0.3377], ["H", 0.6667, 0.6667, 0.3377], ["H", 0.6667, 0.1667, 0.3377], ["H", 0.8333, 0.5, 0.3377], ["H", 0.0, 0.8333, 0.3377], ["H", 1.0, 0.3333, 0.3377], ["Ga", 0.0092, 0.5015, 0.9988], ["Ga", 0.1758, 0.8416, 0.0001], ["Ga", 0.9948, 0.9976, 0.9991], ["Ga", 0.1695, 0.3364, 0.9998], ["Ga", 0.3348, 0.6658, 0.9982], ["Ga", 0.3405, 0.1765, 0.003], ["Ga", 0.5033, 0.505, 0.0012], ["Ga", 0.6644, 0.8291, 0.0024], ["Ga", 0.4964, 0.0004, 0.9981], ["Ga", 0.673, 0.3386, 0.0001], ["Ga", 0.841, 0.668, 0.0009], ["Ga", 0.8313, 0.1616, 0.0016], ["N", 0.1726, 0.6715, 0.0127], ["N", 0.3388, 0.0071, 0.0145], ["N", 0.1654, 0.1663, 0.0122], ["N", 0.3351, 0.5035, 0.0143], ["N", 0.4986, 0.8348, 0.0123], ["N", 0.508, 0.3408, 0.0147], ["N", 0.6748, 0.6694, 0.0142], ["N", 0.8307, 0.9972, 0.0147], ["N", 0.665, 0.1661, 0.0125], ["N", 0.8412, 0.5015, 0.0136], ["N", 0.0061, 0.8366, 0.0135], ["N", 0.9984, 0.3299, 0.0133], ["Ga", 0.1676, 0.6672, 0.0543], ["Ga", 0.3342, 0.0004, 0.0553], ["Ga", 0.1658, 0.1666, 0.0545], ["Ga", 0.3335, 0.5009, 0.055], ["Ga", 0.4989, 0.8335, 0.0545], ["Ga", 0.5016, 0.3348, 0.0555], ["Ga", 0.6681, 0.6668, 0.0554], ["Ga", 0.8335, 0.9997, 0.0556], ["Ga", 0.6658, 0.1662, 0.0545], ["Ga", 0.8347, 0.5, 0.0548], ["Ga", 0.0011, 0.834, 0.0547], ["Ga", 0.9998, 0.3334, 0.0547], ["N", 0.0, 0.5, 0.0683], ["N", 0.1667, 0.8333, 0.0683], ["N", 0.0, 0.0, 0.0683], ["N", 0.1667, 0.3333, 0.0683], ["N", 0.3333, 0.6667, 0.0683], ["N", 0.3333, 0.1667, 0.0683], ["N", 0.5, 0.5, 0.0683], ["N", 0.6667, 0.8333, 0.0683], ["N", 0.5, 0.0, 0.0683], ["N", 0.6667, 0.3333, 0.0683], ["N", 0.8333, 0.6667, 0.0683], ["N", 0.8333, 0.1667, 0.0683], ["Ga", 0.0, 0.5, 0.1096], ["Ga", 0.1667, 0.8333, 0.1096], ["Ga", 0.0, 0.0, 0.1096], ["Ga", 0.1667, 0.3333, 0.1096], ["Ga", 0.3333, 0.6667, 0.1096], ["Ga", 0.3333, 0.1667, 0.1096], ["Ga", 0.5, 0.5, 0.1096], ["Ga", 0.6667, 0.8333, 0.1096], ["Ga", 0.5, 0.0, 0.1096], ["Ga", 0.6667, 0.3333, 0.1096], ["Ga", 0.8333, 0.6667, 0.1096], ["Ga", 0.8333, 0.1667, 0.1096], ["N", 0.1667, 0.6667, 0.1231], ["N", 0.3333, 1.0, 0.1231], ["N", 0.1667, 0.1667, 0.1231], ["N", 0.3333, 0.5, 0.1231], ["N", 0.5, 0.8333, 0.1231], ["N", 0.5, 0.3333, 0.1231], ["N", 0.6667, 0.6667, 0.1231], ["N", 0.8333, 1.0, 0.1231], ["N", 0.6667, 0.1667, 0.1231], ["N", 0.8333, 0.5, 0.1231], ["N", 0.0, 0.8333, 0.1231], ["N", 1.0, 0.3333, 0.1231], ["Ga", 0.1667, 0.6667, 0.1644], ["Ga", 0.3333, 1.0, 0.1644], ["Ga", 0.1667, 0.1667, 0.1644], ["Ga", 0.3333, 0.5, 0.1644], ["Ga", 0.5, 0.8333, 0.1644], ["Ga", 0.5, 0.3333, 0.1644], ["Ga", 0.6667, 0.6667, 0.1644], ["Ga", 0.8333, 1.0, 0.1644], ["Ga", 0.6667, 0.1667, 0.1644], ["Ga", 0.8333, 0.5, 0.1644], ["Ga", 0.0, 0.8333, 0.1644], ["Ga", 1.0, 0.3333, 0.1644], ["N", 0.0, 0.5, 0.1779], ["N", 0.1667, 0.8333, 0.1779], ["N", 0.0, 0.0, 0.1779], ["N", 0.1667, 0.3333, 0.1779], ["N", 0.3333, 0.6667, 0.1779], ["N", 0.3333, 0.1667, 0.1779], ["N", 0.5, 0.5, 0.1779], ["N", 0.6667, 0.8333, 0.1779], ["N", 0.5, 0.0, 0.1779], ["N", 0.6667, 0.3333, 0.1779], ["N", 0.8333, 0.6667, 0.1779], ["N", 0.8333, 0.1667, 0.1779], ["Ga", 0.0, 0.5, 0.2192], ["Ga", 0.1667, 0.8333, 0.2192], ["Ga", 0.0, 0.0, 0.2192], ["Ga", 0.1667, 0.3333, 0.2192], ["Ga", 0.3333, 0.6667, 0.2192], ["Ga", 0.3333, 0.1667, 0.2192], ["Ga", 0.5, 0.5, 0.2192], ["Ga", 0.6667, 0.8333, 0.2192], ["Ga", 0.5, 0.0, 0.2192], ["Ga", 0.6667, 0.3333, 0.2192], ["Ga", 0.8333, 0.6667, 0.2192], ["Ga", 0.8333, 0.1667, 0.2192], ["N", 0.1667, 0.6667, 0.2327], ["N", 0.3333, 1.0, 0.2327], ["N", 0.1667, 0.1667, 0.2327], ["N", 0.3333, 0.5, 0.2327], ["N", 0.5, 0.8333, 0.2327], ["N", 0.5, 0.3333, 0.2327], ["N", 0.6667, 0.6667, 0.2327], ["N", 0.8333, 1.0, 0.2327], ["N", 0.6667, 0.1667, 0.2327], ["N", 0.8333, 0.5, 0.2327], ["N", 0.0, 0.8333, 0.2327], ["N", 1.0, 0.3333, 0.2327], ["H", 0.3333, 1.0, 0.2542], ["H", 0.1667, 0.1667, 0.2542], ["H", 0.3333, 0.5, 0.2542], ["H", 0.5, 0.8333, 0.2542], ["H", 0.6667, 0.6667, 0.2542], ["H", 0.6667, 0.1667, 0.2542], ["H", 0.8333, 0.5, 0.2542], ["H", 0.0, 0.8333, 0.2542], ["H", 1.0, 0.3333, 0.2542], ["N", 0.2433, 0.2872, 0.8823], ["Al", 0.6088, 0.046, 0.848], ["Al", 0.8651, 0.4978, 0.9489], ["O", 0.3858, 0.2026, 0.9633], ["Al", 0.1155, 0.3428, 0.8843], ["Al", 0.5339, 0.3762, 0.9467], ["Al", 0.1738, 0.3309, 0.6909], ["N", 0.9169, 0.467, 0.7255], ["N", 0.5244, 0.3878, 0.9086], ["O", 0.7064, 0.835, 0.7206], ["N", 0.0265, 0.5037, 0.9583], ["O", 0.6379, 0.8103, 0.96], ["Si", 0.0668, 0.0682, 0.6993], ["O", 0.8712, 0.4658, 0.8347], ["N", 0.5861, 0.6849, 0.6649], ["N", 0.6817, 0.3174, 0.6332], ["Al", 0.3397, 0.9664, 0.6463], ["N", 0.3069, 0.5779, 0.8061], ["Si", 0.329, 0.7956, 0.8664], ["O", 0.1178, 0.4741, 0.6791], ["O", 0.7713, 0.3446, 0.7751], ["Si", 0.5, 0.6469, 0.946], ["Al", 0.1704, 0.4828, 0.7409], ["Si", 0.4295, 0.5523, 0.654], ["O", 0.6925, 0.1747, 0.8146], ["N", 0.6106, 0.5907, 0.8589], ["Al", 0.2549, 0.2485, 0.7472], ["Al", 0.6731, 0.1359, 0.6529], ["Al", 0.9647, 0.1819, 0.7523], ["Si", 0.1141, 0.0715, 0.801], ["O", 0.7765, 0.9612, 0.916], ["N", 0.0422, 0.6751, 0.6806], ["O", 0.3806, 0.1967, 0.8563], ["O", 0.6273, 0.3905, 0.8276], ["N", 0.4738, 0.0093, 0.9552], ["N", 0.1567, 0.9378, 0.8625], ["Al", 0.6955, 0.6103, 0.6538], ["O", 0.6363, 0.9858, 0.6792], ["O", 0.7083, 0.1968, 0.9133], ["Si", 0.8604, 0.8538, 0.7368], ["O", 0.5211, 0.5568, 0.7887], ["N", 0.314, 0.6005, 0.6362], ["Al", 0.889, 0.7689, 0.8906], ["Si", 0.8206, 0.2735, 0.889], ["N", 0.933, 0.9459, 0.961], ["N", 0.3415, 0.8801, 0.6796], ["O", 0.288, 0.4244, 0.7532], ["N", 0.3406, 0.6587, 0.9545], ["O", 0.3574, 0.1757, 0.7529], ["Si", 0.0359, 0.6981, 0.6458], ["Si", 0.8238, 0.4171, 0.6545], ["N", 0.1021, 0.3301, 0.6301], ["O", 0.1422, 0.4238, 0.8502], ["Si", 0.4967, 0.9887, 0.6931], ["Si", 0.7946, 0.8052, 0.8016], ["Al", 0.6588, 0.1589, 0.9472], ["O", 0.5146, 0.6385, 0.9122], ["Si", 0.7935, 0.9566, 0.9489], ["Si", 0.1995, 0.9184, 0.8963], ["O", 0.8889, 0.6617, 0.9616], ["O", 0.5094, 0.0106, 0.6304], ["N", 0.8382, 0.3001, 0.6748], ["Si", 0.5904, 0.5545, 0.8962], ["Si", 0.3377, 0.0492, 0.948], ["Al", 0.5269, 0.4791, 0.8203], ["Al", 0.998, 0.5654, 0.8621], ["N", 0.5137, 0.5184, 0.9622], ["Si", 0.828, 0.0192, 0.8832], ["O", 0.7735, 0.0912, 0.9627], ["N", 0.2842, 0.8224, 0.9011], ["N", 0.5169, 0.4654, 0.6357], ["O", 0.0846, 0.9604, 0.6779], ["Al", 0.6772, 0.8484, 0.6839], ["O", 0.7728, 0.6554, 0.8109], ["O", 0.9098, 0.443, 0.8908], ["N", 0.1748, 0.8319, 0.6301], ["N", 0.9739, 0.026, 0.7294], ["O", 0.5385, 0.1428, 0.6781], ["O", 0.6294, 0.7849, 0.8148], ["N", 0.9224, 0.2006, 0.884], ["Si", 0.9315, 0.4545, 0.7631], ["N", 0.4041, 0.694, 0.8597], ["N", 0.9623, 0.9236, 0.8148], ["O", 0.2185, 0.2087, 0.7099], ["N", 0.24, 0.6687, 0.7293], ["N", 0.0007, 0.0199, 0.6275], ["N", 0.7867, 0.8468, 0.7687], ["O", 0.0359, 0.1677, 0.6767], ["Al", 0.0801, 0.7548, 0.7526], ["O", 0.8037, 0.1252, 0.6301], ["Al", 0.9005, 0.6065, 0.706], ["O", 0.1241, 0.1359, 0.8357], ["N", 0.485, 0.7883, 0.7671], ["N", 0.0428, 0.3936, 0.7714], ["Al", 0.9726, 0.1562, 0.642], ["O", 0.5177, 0.0985, 0.7762], ["O", 0.3396, 0.4423, 0.6784], ["N", 0.1171, 0.191, 0.7779], ["N", 0.1982, 0.8865, 0.9599], ["N", 0.2588, 0.0492, 0.8028], ["O", 0.9949, 0.6121, 0.7745], ["N", 0.9935, 0.5237, 0.6337], ["Al", 0.2005, 0.3974, 0.7891], ["Si", 0.9528, 0.3729, 0.7016], ["Si", 0.6873, 0.1726, 0.7774], ["N", 0.4226, 0.9553, 0.8487], ["O", 0.4981, 0.9394, 0.726], ["Si", 0.3512, 0.0541, 0.7725], ["N", 0.9117, 0.9293, 0.8747], ["O", 0.7018, 0.2337, 0.8617], ["N", 0.8856, 0.7208, 0.637], ["O", 0.3601, 0.1416, 0.6331], ["Si", 0.9613, 0.9003, 0.6519], ["N", 0.1731, 0.6754, 0.8503], ["N", 0.6841, 0.9505, 0.8627], ["Si", 0.256, 0.5838, 0.84], ["Al", 0.3129, 0.0249, 0.8388], ["O", 0.1582, 0.4638, 0.9121], ["O", 0.9085, 0.6641, 0.8652], ["N", 0.9294, 0.7473, 0.731], ["Si", 0.2754, 0.2624, 0.8496], ["Si", 0.7269, 0.3208, 0.8313], ["Si", 0.3694, 0.8149, 0.747], ["N", 0.2691, 0.8859, 0.7589], ["Al", 0.2119, 0.7161, 0.6935], ["Al", 0.0105, 0.8369, 0.9494], ["Al", 0.6661, 0.9049, 0.7533], ["Si", 0.4734, 0.6733, 0.7922], ["Si", 0.1373, 0.4828, 0.6438], ["O", 0.84, 0.8951, 0.6715], ["O", 0.7647, 0.5126, 0.6747], ["Si", 0.1636, 0.487, 0.9451], ["O", 0.0386, 0.8285, 0.9128], ["O", 0.7486, 0.6482, 0.9098], ["N", 0.3009, 0.0718, 0.9145], ["Si", 0.0282, 0.9642, 0.8494], ["N", 0.6875, 0.3445, 0.9589], ["N", 0.0507, 0.3187, 0.7199], ["O", 0.1762, 0.3671, 0.9622], ["Al", 0.3688, 0.2378, 0.8949], ["Al", 0.7686, 0.5761, 0.8419], ["Al", 0.588, 0.7597, 0.8532], ["O", 0.3443, 0.3631, 0.8228], ["Al", 0.5099, 0.2922, 0.6451], ["Al", 0.3299, 0.8167, 0.9385], ["N", 0.7677, 0.0987, 0.7607]]}, "structure_after_r2scan": {"lattice_angstrom": [[9.567, 5.524, 0.0], [-9.567, 5.524, 0.0], [0.0, 0.0, 47.404]], "sites_fractional": [["Ga", 0.9941, 0.4982, 0.5918], ["Ga", 0.1671, 0.8292, 0.5907], ["Ga", 0.0051, 0.0015, 0.59], ["Ga", 0.1603, 0.3319, 0.5929], ["Ga", 0.3308, 0.6552, 0.5964], ["Ga", 0.331, 0.1596, 0.5929], ["Ga", 0.4987, 0.4863, 0.5955], ["Ga", 0.667, 0.8332, 0.5865], ["Ga", 0.5014, 0.0004, 0.5917], ["Ga", 0.6702, 0.331, 0.5927], ["Ga", 0.8431, 0.6796, 0.5942], ["Ga", 0.8282, 0.1625, 0.5908], ["N", 0.1686, 0.6594, 0.5788], ["N", 0.3338, 0.9971, 0.5778], ["N", 0.1724, 0.1716, 0.5781], ["N", 0.3369, 0.4947, 0.5798], ["N", 0.4955, 0.8269, 0.5801], ["N", 0.5007, 0.3264, 0.5793], ["N", 0.6664, 0.6631, 0.5811], ["N", 0.8323, 0.9985, 0.5767], ["N", 0.6654, 0.1649, 0.5774], ["N", 0.8307, 0.5058, 0.5794], ["N", 0.0023, 0.8338, 0.5769], ["N", 0.9914, 0.3313, 0.5772], ["Ga", 0.1674, 0.6651, 0.5378], ["Ga", 0.3331, 0.0003, 0.5371], ["Ga", 0.1688, 0.1687, 0.5373], ["Ga", 0.3338, 0.4991, 0.5385], ["Ga", 0.497, 0.8318, 0.5374], ["Ga", 0.4997, 0.3321, 0.538], ["Ga", 0.6666, 0.664, 0.5376], ["Ga", 0.8344, 0.0013, 0.536], ["Ga", 0.6667, 0.1669, 0.5369], ["Ga", 0.8332, 0.5009, 0.5378], ["Ga", 0.0001, 0.8329, 0.5366], ["Ga", 0.9992, 0.3335, 0.5369], ["N", 0.0, 0.5, 0.5236], ["N", 0.1667, 0.8333, 0.5236], ["N", 0.0, 0.0, 0.5236], ["N", 0.1667, 0.3333, 0.5236], ["N", 0.3333, 0.6667, 0.5236], ["N", 0.3333, 0.1667, 0.5236], ["N", 0.5, 0.5, 0.5236], ["N", 0.6667, 0.8333, 0.5236], ["N", 0.5, 0.0, 0.5236], ["N", 0.6667, 0.3333, 0.5236], ["N", 0.8333, 0.6667, 0.5236], ["N", 0.8333, 0.1667, 0.5236], ["Ga", 0.0, 0.5, 0.4823], ["Ga", 0.1667, 0.8333, 0.4823], ["Ga", 0.0, 0.0, 0.4823], ["Ga", 0.1667, 0.3333, 0.4823], ["Ga", 0.3333, 0.6667, 0.4823], ["Ga", 0.3333, 0.1667, 0.4823], ["Ga", 0.5, 0.5, 0.4823], ["Ga", 0.6667, 0.8333, 0.4823], ["Ga", 0.5, 0.0, 0.4823], ["Ga", 0.6667, 0.3333, 0.4823], ["Ga", 0.8333, 0.6667, 0.4823], ["Ga", 0.8333, 0.1667, 0.4823], ["N", 0.1667, 0.6667, 0.4688], ["N", 0.3333, 1.0, 0.4688], ["N", 0.1667, 0.1667, 0.4688], ["N", 0.3333, 0.5, 0.4688], ["N", 0.5, 0.8333, 0.4688], ["N", 0.5, 0.3333, 0.4688], ["N", 0.6667, 0.6667, 0.4688], ["N", 0.8333, 1.0, 0.4688], ["N", 0.6667, 0.1667, 0.4688], ["N", 0.8333, 0.5, 0.4688], ["N", 0.0, 0.8333, 0.4688], ["N", 1.0, 0.3333, 0.4688], ["Ga", 0.1667, 0.6667, 0.4275], ["Ga", 0.3333, 1.0, 0.4275], ["Ga", 0.1667, 0.1667, 0.4275], ["Ga", 0.3333, 0.5, 0.4275], ["Ga", 0.5, 0.8333, 0.4275], ["Ga", 0.5, 0.3333, 0.4275], ["Ga", 0.6667, 0.6667, 0.4275], ["Ga", 0.8333, 1.0, 0.4275], ["Ga", 0.6667, 0.1667, 0.4275], ["Ga", 0.8333, 0.5, 0.4275], ["Ga", 0.0, 0.8333, 0.4275], ["Ga", 1.0, 0.3333, 0.4275], ["N", 0.0, 0.5, 0.414], ["N", 0.1667, 0.8333, 0.414], ["N", 0.0, 0.0, 0.414], ["N", 0.1667, 0.3333, 0.414], ["N", 0.3333, 0.6667, 0.414], ["N", 0.3333, 0.1667, 0.414], ["N", 0.5, 0.5, 0.414], ["N", 0.6667, 0.8333, 0.414], ["N", 0.5, 0.0, 0.414], ["N", 0.6667, 0.3333, 0.414], ["N", 0.8333, 0.6667, 0.414], ["N", 0.8333, 0.1667, 0.414], ["Ga", 0.0, 0.5, 0.3727], ["Ga", 0.1667, 0.8333, 0.3727], ["Ga", 0.0, 0.0, 0.3727], ["Ga", 0.1667, 0.3333, 0.3727], ["Ga", 0.3333, 0.6667, 0.3727], ["Ga", 0.3333, 0.1667, 0.3727], ["Ga", 0.5, 0.5, 0.3727], ["Ga", 0.6667, 0.8333, 0.3727], ["Ga", 0.5, 0.0, 0.3727], ["Ga", 0.6667, 0.3333, 0.3727], ["Ga", 0.8333, 0.6667, 0.3727], ["Ga", 0.8333, 0.1667, 0.3727], ["N", 0.1667, 0.6667, 0.3592], ["N", 0.3333, 1.0, 0.3592], ["N", 0.1667, 0.1667, 0.3592], ["N", 0.3333, 0.5, 0.3592], ["N", 0.5, 0.8333, 0.3592], ["N", 0.5, 0.3333, 0.3592], ["N", 0.6667, 0.6667, 0.3592], ["N", 0.8333, 1.0, 0.3592], ["N", 0.6667, 0.1667, 0.3592], ["N", 0.8333, 0.5, 0.3592], ["N", 0.0, 0.8333, 0.3592], ["N", 1.0, 0.3333, 0.3592], ["H", 0.3333, 1.0, 0.3377], ["H", 0.1667, 0.1667, 0.3377], ["H", 0.3333, 0.5, 0.3377], ["H", 0.5, 0.8333, 0.3377], ["H", 0.6667, 0.6667, 0.3377], ["H", 0.6667, 0.1667, 0.3377], ["H", 0.8333, 0.5, 0.3377], ["H", 0.0, 0.8333, 0.3377], ["H", 1.0, 0.3333, 0.3377], ["Ga", 0.0058, 0.5018, 0.9983], ["Ga", 0.1729, 0.8421, 0.9997], ["Ga", 0.9917, 0.9977, 0.9987], ["Ga", 0.1672, 0.3372, 0.9995], ["Ga", 0.3322, 0.6659, 0.9977], ["Ga", 0.3385, 0.1764, 0.0027], ["Ga", 0.5005, 0.5051, 0.001], ["Ga", 0.6623, 0.8293, 0.0019], ["Ga", 0.4935, 0.0004, 0.9977], ["Ga", 0.6707, 0.3396, 0.9996], ["Ga", 0.8386, 0.6678, 0.0003], ["Ga", 0.8287, 0.1619, 0.0013], ["N", 0.1705, 0.6718, 0.0125], ["N", 0.3366, 0.0072, 0.0145], ["N", 0.1637, 0.1669, 0.012], ["N", 0.3327, 0.5039, 0.0142], ["N", 0.4966, 0.8349, 0.0122], ["N", 0.5056, 0.341, 0.0146], ["N", 0.673, 0.67, 0.014], ["N", 0.8282, 0.9975, 0.0146], ["N", 0.6624, 0.1663, 0.0124], ["N", 0.8389, 0.502, 0.0136], ["N", 0.0033, 0.8368, 0.0134], ["N", 0.996, 0.3302, 0.0132], ["Ga", 0.1674, 0.6673, 0.054], ["Ga", 0.334, 0.0004, 0.0551], ["Ga", 0.1655, 0.1666, 0.0542], ["Ga", 0.3331, 0.501, 0.0548], ["Ga", 0.4984, 0.8334, 0.0542], ["Ga", 0.5015, 0.3349, 0.0553], ["Ga", 0.6681, 0.6669, 0.0551], ["Ga", 0.8331, 0.9997, 0.0553], ["Ga", 0.6653, 0.1663, 0.0542], ["Ga", 0.8345, 0.5002, 0.0546], ["Ga", 0.0007, 0.8339, 0.0544], ["Ga", 0.9996, 0.3333, 0.0544], ["N", 0.0, 0.5, 0.0683], ["N", 0.1667, 0.8333, 0.0683], ["N", 0.0, 0.0, 0.0683], ["N", 0.1667, 0.3333, 0.0683], ["N", 0.3333, 0.6667, 0.0683], ["N", 0.3333, 0.1667, 0.0683], ["N", 0.5, 0.5, 0.0683], ["N", 0.6667, 0.8333, 0.0683], ["N", 0.5, 0.0, 0.0683], ["N", 0.6667, 0.3333, 0.0683], ["N", 0.8333, 0.6667, 0.0683], ["N", 0.8333, 0.1667, 0.0683], ["Ga", 0.0, 0.5, 0.1096], ["Ga", 0.1667, 0.8333, 0.1096], ["Ga", 0.0, 0.0, 0.1096], ["Ga", 0.1667, 0.3333, 0.1096], ["Ga", 0.3333, 0.6667, 0.1096], ["Ga", 0.3333, 0.1667, 0.1096], ["Ga", 0.5, 0.5, 0.1096], ["Ga", 0.6667, 0.8333, 0.1096], ["Ga", 0.5, 0.0, 0.1096], ["Ga", 0.6667, 0.3333, 0.1096], ["Ga", 0.8333, 0.6667, 0.1096], ["Ga", 0.8333, 0.1667, 0.1096], ["N", 0.1667, 0.6667, 0.1231], ["N", 0.3333, 1.0, 0.1231], ["N", 0.1667, 0.1667, 0.1231], ["N", 0.3333, 0.5, 0.1231], ["N", 0.5, 0.8333, 0.1231], ["N", 0.5, 0.3333, 0.1231], ["N", 0.6667, 0.6667, 0.1231], ["N", 0.8333, 1.0, 0.1231], ["N", 0.6667, 0.1667, 0.1231], ["N", 0.8333, 0.5, 0.1231], ["N", 0.0, 0.8333, 0.1231], ["N", 1.0, 0.3333, 0.1231], ["Ga", 0.1667, 0.6667, 0.1644], ["Ga", 0.3333, 1.0, 0.1644], ["Ga", 0.1667, 0.1667, 0.1644], ["Ga", 0.3333, 0.5, 0.1644], ["Ga", 0.5, 0.8333, 0.1644], ["Ga", 0.5, 0.3333, 0.1644], ["Ga", 0.6667, 0.6667, 0.1644], ["Ga", 0.8333, 1.0, 0.1644], ["Ga", 0.6667, 0.1667, 0.1644], ["Ga", 0.8333, 0.5, 0.1644], ["Ga", 0.0, 0.8333, 0.1644], ["Ga", 1.0, 0.3333, 0.1644], ["N", 0.0, 0.5, 0.1779], ["N", 0.1667, 0.8333, 0.1779], ["N", 0.0, 0.0, 0.1779], ["N", 0.1667, 0.3333, 0.1779], ["N", 0.3333, 0.6667, 0.1779], ["N", 0.3333, 0.1667, 0.1779], ["N", 0.5, 0.5, 0.1779], ["N", 0.6667, 0.8333, 0.1779], ["N", 0.5, 0.0, 0.1779], ["N", 0.6667, 0.3333, 0.1779], ["N", 0.8333, 0.6667, 0.1779], ["N", 0.8333, 0.1667, 0.1779], ["Ga", 0.0, 0.5, 0.2192], ["Ga", 0.1667, 0.8333, 0.2192], ["Ga", 0.0, 0.0, 0.2192], ["Ga", 0.1667, 0.3333, 0.2192], ["Ga", 0.3333, 0.6667, 0.2192], ["Ga", 0.3333, 0.1667, 0.2192], ["Ga", 0.5, 0.5, 0.2192], ["Ga", 0.6667, 0.8333, 0.2192], ["Ga", 0.5, 0.0, 0.2192], ["Ga", 0.6667, 0.3333, 0.2192], ["Ga", 0.8333, 0.6667, 0.2192], ["Ga", 0.8333, 0.1667, 0.2192], ["N", 0.1667, 0.6667, 0.2327], ["N", 0.3333, 1.0, 0.2327], ["N", 0.1667, 0.1667, 0.2327], ["N", 0.3333, 0.5, 0.2327], ["N", 0.5, 0.8333, 0.2327], ["N", 0.5, 0.3333, 0.2327], ["N", 0.6667, 0.6667, 0.2327], ["N", 0.8333, 1.0, 0.2327], ["N", 0.6667, 0.1667, 0.2327], ["N", 0.8333, 0.5, 0.2327], ["N", 0.0, 0.8333, 0.2327], ["N", 1.0, 0.3333, 0.2327], ["H", 0.3333, 1.0, 0.2542], ["H", 0.1667, 0.1667, 0.2542], ["H", 0.3333, 0.5, 0.2542], ["H", 0.5, 0.8333, 0.2542], ["H", 0.6667, 0.6667, 0.2542], ["H", 0.6667, 0.1667, 0.2542], ["H", 0.8333, 0.5, 0.2542], ["H", 0.0, 0.8333, 0.2542], ["H", 1.0, 0.3333, 0.2542], ["N", 0.2359, 0.2891, 0.8825], ["Al", 0.5994, 0.0483, 0.8478], ["Al", 0.861, 0.4981, 0.9472], ["O", 0.3822, 0.2033, 0.9632], ["Al", 0.1083, 0.3448, 0.8837], ["Al", 0.5302, 0.3775, 0.9459], ["Al", 0.1693, 0.3347, 0.6919], ["N", 0.9089, 0.468, 0.7253], ["N", 0.5189, 0.389, 0.9081], ["O", 0.6971, 0.8406, 0.7199], ["N", 0.0208, 0.5031, 0.958], ["O", 0.6344, 0.8109, 0.9599], ["Si", 0.0581, 0.0718, 0.7002], ["O", 0.8625, 0.467, 0.8346], ["N", 0.5814, 0.6874, 0.6645], ["N", 0.6794, 0.3168, 0.6331], ["Al", 0.3321, 0.9655, 0.6452], ["N", 0.2959, 0.5795, 0.8058], ["Si", 0.3213, 0.7977, 0.8659], ["O", 0.1093, 0.4688, 0.6789], ["O", 0.7587, 0.347, 0.7751], ["Si", 0.4953, 0.6469, 0.9458], ["Al", 0.161, 0.487, 0.7413], ["Si", 0.4251, 0.5512, 0.6544], ["O", 0.6815, 0.1769, 0.8147], ["N", 0.6046, 0.5951, 0.859], ["Al", 0.2462, 0.2532, 0.7482], ["Al", 0.6719, 0.1392, 0.6525], ["Al", 0.9541, 0.1871, 0.7527], ["Si", 0.1032, 0.0747, 0.8011], ["O", 0.7673, 0.9637, 0.916], ["N", 0.0357, 0.675, 0.6807], ["O", 0.3718, 0.1972, 0.8563], ["O", 0.6181, 0.3938, 0.8278], ["N", 0.4686, 0.0097, 0.9551], ["N", 0.1475, 0.9399, 0.8625], ["Al", 0.6875, 0.6073, 0.6542], ["O", 0.6239, 0.9926, 0.6792], ["O", 0.7025, 0.1991, 0.9132], ["Si", 0.8487, 0.8562, 0.7367], ["O", 0.512, 0.5599, 0.7885], ["N", 0.3095, 0.5988, 0.6361], ["Al", 0.8816, 0.7704, 0.8904], ["Si", 0.8132, 0.2763, 0.8887], ["N", 0.9283, 0.9468, 0.9607], ["N", 0.3327, 0.8911, 0.6795], ["O", 0.2771, 0.4278, 0.7538], ["N", 0.3368, 0.6594, 0.9544], ["O", 0.3487, 0.1802, 0.7534], ["Si", 0.0296, 0.6993, 0.6462], ["Si", 0.8196, 0.4173, 0.6547], ["N", 0.0966, 0.3302, 0.6297], ["O", 0.1333, 0.4257, 0.8499], ["Si", 0.4868, 0.9993, 0.6933], ["Si", 0.7824, 0.8072, 0.8015], ["Al", 0.6537, 0.1594, 0.9468], ["O", 0.5091, 0.6393, 0.9121], ["Si", 0.7889, 0.9582, 0.9485], ["Si", 0.1922, 0.9199, 0.8959], ["O", 0.8855, 0.6617, 0.9613], ["O", 0.5049, 0.0119, 0.6303], ["N", 0.833, 0.3, 0.6748], ["Si", 0.5853, 0.5561, 0.8958], ["Si", 0.3319, 0.05, 0.9475], ["Al", 0.5189, 0.4849, 0.8203], ["Al", 0.9892, 0.5678, 0.8619], ["N", 0.5102, 0.5192, 0.9621], ["Si", 0.8191, 0.0218, 0.8829], ["O", 0.7694, 0.0922, 0.9628], ["N", 0.2782, 0.8251, 0.9009], ["N", 0.5124, 0.4606, 0.6368], ["O", 0.0633, 0.9549, 0.6792], ["Al", 0.666, 0.8533, 0.6835], ["O", 0.7622, 0.6577, 0.8108], ["O", 0.901, 0.4465, 0.8914], ["N", 0.1688, 0.8285, 0.6297], ["N", 0.9627, 0.0284, 0.7297], ["O", 0.5306, 0.1565, 0.6771], ["O", 0.6198, 0.7872, 0.8147], ["N", 0.915, 0.2036, 0.8836], ["Si", 0.9196, 0.4567, 0.763], ["N", 0.3956, 0.6957, 0.8592], ["N", 0.95, 0.9277, 0.8149], ["O", 0.2105, 0.2102, 0.7108], ["N", 0.2383, 0.671, 0.7285], ["N", 0.0049, 0.0247, 0.6275], ["N", 0.7738, 0.8457, 0.7684], ["O", 0.0342, 0.1731, 0.6768], ["Al", 0.063, 0.7615, 0.7542], ["O", 0.7998, 0.1249, 0.6298], ["Al", 0.8932, 0.6077, 0.7064], ["O", 0.116, 0.138, 0.836], ["N", 0.4756, 0.7926, 0.767], ["N", 0.0307, 0.3968, 0.7715], ["Al", 0.9684, 0.1556, 0.6424], ["O", 0.5056, 0.099, 0.7764], ["O", 0.3344, 0.4438, 0.6789], ["N", 0.1064, 0.1951, 0.7783], ["N", 0.193, 0.8886, 0.9598], ["N", 0.2464, 0.0501, 0.8026], ["O", 0.98, 0.6142, 0.7746], ["N", 0.988, 0.5245, 0.6337], ["Al", 0.1863, 0.3993, 0.7893], ["Si", 0.9487, 0.3753, 0.7017], ["Si", 0.6756, 0.1748, 0.7774], ["N", 0.4134, 0.9576, 0.8485], ["O", 0.4861, 0.9481, 0.726], ["Si", 0.3393, 0.0553, 0.7724], ["N", 0.9041, 0.9322, 0.8751], ["O", 0.6937, 0.2369, 0.8619], ["N", 0.8786, 0.7236, 0.6375], ["O", 0.3563, 0.1401, 0.6327], ["Si", 0.9488, 0.9036, 0.6521], ["N", 0.1642, 0.6778, 0.8502], ["N", 0.6746, 0.9532, 0.8629], ["Si", 0.2468, 0.5863, 0.8398], ["Al", 0.3027, 0.0259, 0.8385], ["O", 0.1512, 0.465, 0.9119], ["O", 0.9008, 0.6671, 0.8648], ["N", 0.918, 0.7499, 0.7306], ["Si", 0.268, 0.2644, 0.8497], ["Si", 0.7166, 0.3232, 0.8313], ["Si", 0.3589, 0.8181, 0.747], ["N", 0.2551, 0.8874, 0.7583], ["Al", 0.2063, 0.7286, 0.6947], ["Al", 0.0055, 0.8377, 0.9489], ["Al", 0.6567, 0.9088, 0.7534], ["Si", 0.462, 0.6746, 0.7918], ["Si", 0.1324, 0.4822, 0.6441], ["O", 0.8263, 0.9155, 0.6678], ["O", 0.7589, 0.5116, 0.6746], ["Si", 0.1572, 0.4861, 0.9448], ["O", 0.032, 0.8283, 0.9125], ["O", 0.7429, 0.6492, 0.91], ["N", 0.2929, 0.0732, 0.9145], ["Si", 0.0188, 0.9664, 0.8494], ["N", 0.6836, 0.3457, 0.9586], ["N", 0.0437, 0.3204, 0.7203], ["O", 0.172, 0.3677, 0.962], ["Al", 0.361, 0.2394, 0.8946], ["Al", 0.7611, 0.5782, 0.8416], ["Al", 0.5796, 0.7632, 0.853], ["O", 0.3379, 0.3661, 0.8233], ["Al", 0.5067, 0.2794, 0.6486], ["Al", 0.3269, 0.8177, 0.9376], ["N", 0.757, 0.102, 0.7607]]}, "definitions": "The barrier for holes is the channel's valence edge less the insulator's, and that for electrons is the insulator's conduction edge less the channel's. By our own rule, the glass's valence edge passes over one filled level for every 20 anions, which in oxides usually puts it 0.2 to 0.7 eV under the highest, and with nitrogen can put it further. Its conduction edge passes over up to as many empty levels that are spread over fewer than ten atoms.", "run_times": ["r²SCAN and HSE06 on the channel's crystal (4 atoms): 11 s on 16 vCPUs (Intel Xeon).", "melt, quench and vibrations of the glass with PET-MAD, 6 runs (125 atoms): 3,149 to 3,242 s each on 4 vCPUs (AMD EPYC).", "r²SCAN relaxation of the glass in the DFT code, 6 runs (125 atoms): 119 to 479 s each on 16 vCPUs (AMD EPYC).", "levels of the glass in the DFT code, once with HSE06 and twice with dielectric-dependent PBE0, 6 runs (125 atoms): 176 to 347 s each on 16 vCPUs (AMD EPYC, Intel Xeon).", "melt and quench of the insulator on the channel with PET-MAD, 10 runs (314 atoms): 801 to 1,731 s each on 16 vCPUs (AMD EPYC, Intel Xeon).", "r²SCAN relaxation of the stack in the DFT code, 10 runs (404 atoms): 348 to 858 s each on 16 vCPUs (AMD EPYC)."]}